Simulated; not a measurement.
{"material": "amorphous Y₀.₈Zr₀.₂O₁.₆ on 4H-SiC", "family": "amorphous insulators on GaN and silicon carbide", "design": {"channel": "4H-SiC", "host": "Y", "guest": "Zr", "share": 0.2, "nitrogen": 0}, "what": "one cell of amorphous Y₀.₈Zr₀.₂O₁.₆", "formula": "Y32Zr8O64", "method": "Quenched from the melt with the learned potential PET-MAD, which also gave the vibrations, and relaxed with its cell in r²SCAN (our DFT code). The gap with vibrations is from one snapshot, so its difference from the gap at rest is noisy. A gap is at Γ. It passes over one filled level for every 20 anions, and up to as many empty ones that are spread over fewer than ten atoms. The optical permittivity is from r²SCAN in VASP.", "check_against_measurements": {"summary": "Barriers for holes were compared with 18 photoemission values from three groups, mostly of simple oxides on GaN. A change of insulator within one group's values was 0.63 eV off, against 1.03 eV for predicting no change, but among the metal oxides alone it was hardly better than predicting no change. Barriers for electrons failed the same check (1.6 eV off, no better than no change), and oxynitrides, the interface's own dipole and the other properties are unchecked.", "properties": {"barrier for holes": {"bar": "missed, with an error in a change of 0.63 eV, where 0.5 was allowed and predicting no change gives 1.03", "least_change_taken_as_resolved": "0.65 eV"}}, "failed": {"barrier for electrons": "an error in a change of 1.63 eV, against a bar of 0.50 and 1.60 for predicting no change"}}, "known_limit": "Against 12 measured cases on GaN and SiC, ten of this method's conduction edges were within about 0.8 eV, as often high as low. MgO's was about 3 eV too low, and that of an oxide of Al and Ti 1.5 eV too high. So a change in the barrier for electrons between insulators was no better than predicting none.", "caveats": ["By our own rule, a cell is partly crystallised if its cations' strongest Bragg peak is over half a perfect crystal's. Glassy ones have 0.15 to 0.4 of it, and some lie between.", "The hybrid's gaps of these glasses can miss those of real films by about 2 eV either way. Silica's is 9.9 eV against a measured 8.9 (Afanas'ev and Stesmans, 2000), and MgO's barriers on GaN are 2.3 eV for holes and 0.1 for electrons, against a measured 1.2 and 2.8 (Supardan and colleagues, 2019)."], "quench_ps": 14.1, "partly_crystallised": false, "density_g_cm3": 4.928, "optical_permittivity_zz": 3.832, "gap_ev": {"r2scan": 4.046, "hse06": 5.035, "dielectric_dependent_pbe0": 5.867, "dielectric_dependent_pbe0_with_vibrations": 5.492}, "cations": {"Y": {"anions_around": 6.062, "median_bond_angstrom": 2.272}, "Zr": {"anions_around": 6.0, "median_bond_angstrom": 2.106}}, "largest_force_left_ev_angstrom": 0.048, "structure_from_learned_potential": {"lattice_angstrom": [[11.618, 0.0, 0.0], [0.0, 11.618, 0.0], [0.0, 0.0, 11.618]], "sites_fractional": [["Y", 0.2073, 0.0087, 0.1363], ["O", 0.8926, 0.6373, 0.2901], ["O", 0.5521, 0.9951, 0.3896], ["Y", 0.718, 0.9348, 0.8613], ["Zr", 0.9936, 0.5524, 0.4046], ["O", 0.8332, 0.4503, 0.4386], ["O", 0.2577, 0.8425, 0.0772], ["Zr", 0.0748, 0.4001, 0.8946], ["O", 0.4514, 0.2937, 0.1339], ["O", 0.1187, 0.5602, 0.8385], ["O", 0.3221, 0.0343, 0.5653], ["Zr", 0.3276, 0.393, 0.7191], ["O", 0.4102, 0.5396, 0.4495], ["O", 0.3292, 0.7088, 0.9055], ["Y", 0.8576, 0.302, 0.31], ["Y", 0.4863, 0.1472, 0.6275], ["Zr", 0.1929, 0.9245, 0.6502], ["O", 0.7783, 0.8907, 0.0398], ["Y", 0.3912, 0.8797, 0.9482], ["Y", 0.2047, 0.7179, 0.2255], ["O", 0.3247, 0.0479, 0.2922], ["Y", 0.1473, 0.742, 0.9262], ["Y", 0.5109, 0.1435, 0.2767], ["O", 0.3634, 0.0605, 0.0084], ["O", 0.117, 0.0729, 0.7326], ["O", 0.6564, 0.2687, 0.3003], ["O", 0.4198, 0.4468, 0.8557], ["Y", 0.2403, 0.4515, 0.4509], ["O", 0.8167, 0.9893, 0.5152], ["O", 0.7562, 0.3097, 0.757], ["O", 0.5341, 0.7565, 0.5253], ["O", 0.0699, 0.6702, 0.0941], ["Y", 0.263, 0.1733, 0.4238], ["Y", 0.4691, 0.6215, 0.2752], ["O", 0.1552, 0.6006, 0.3723], ["Zr", 0.391, 0.665, 0.5724], ["O", 0.477, 0.356, 0.6368], ["O", 0.6716, 0.5183, 0.5868], ["Y", 0.6229, 0.4003, 0.1485], ["Y", 0.2807, 0.3891, 0.1486], ["O", 0.5988, 0.085, 0.1145], ["Y", 0.6941, 0.8813, 0.4061], ["Y", 0.7325, 0.6063, 0.3929], ["Y", 0.4815, 0.6151, 0.9135], ["Zr", 0.6501, 0.6767, 0.6574], ["O", 0.0823, 0.8995, 0.2455], ["Y", 0.6682, 0.7474, 0.1012], ["O", 0.4498, 0.224, 0.44], ["O", 0.3618, 0.7683, 0.315], ["Y", 0.2575, 0.1233, 0.8581], ["Y", 0.3899, 0.9109, 0.4235], ["Y", 0.8174, 0.2945, 0.9368], ["Y", 0.5725, 0.3634, 0.4608], ["O", 0.9145, 0.4619, 0.9446], ["O", 0.9062, 0.1335, 0.2594], ["O", 0.8265, 0.6588, 0.0591], ["O", 0.6297, 0.3292, 0.9621], ["O", 0.8101, 0.372, 0.1372], ["O", 0.6326, 0.7373, 0.2862], ["O", 0.9879, 0.6774, 0.5372], ["O", 0.2612, 0.5425, 0.6375], ["O", 0.918, 0.5561, 0.7219], ["O", 0.6535, 0.2144, 0.5588], ["O", 0.0881, 0.776, 0.7309], ["O", 0.1176, 0.4031, 0.0554], ["O", 0.8953, 0.232, 0.5813], ["O", 0.3171, 0.563, 0.1824], ["Y", 0.9527, 0.5143, 0.1285], ["O", 0.0558, 0.9224, 0.5442], ["O", 0.9817, 0.2633, 0.8316], ["Zr", 0.0787, 0.604, 0.6669], ["Zr", 0.7751, 0.1158, 0.633], ["O", 0.8631, 0.9952, 0.7491], ["O", 0.7645, 0.7721, 0.7625], ["O", 0.2499, 0.3008, 0.5762], ["O", 0.4846, 0.6472, 0.7142], ["O", 0.5681, 0.8075, 0.9443], ["O", 0.2816, 0.9353, 0.8071], ["O", 0.8234, 0.1094, 0.9678], ["O", 0.2543, 0.3279, 0.3155], ["O", 0.2022, 0.3099, 0.8044], ["O", 0.0852, 0.1463, 0.4587], ["Y", 0.847, 0.4122, 0.6224], ["Y", 0.7793, 0.0517, 0.144], ["O", 0.7589, 0.7441, 0.5281], ["O", 0.559, 0.5852, 0.0923], ["O", 0.6625, 0.5675, 0.8238], ["O", 0.4266, 0.2032, 0.8032], ["Y", 0.5951, 0.3939, 0.781], ["O", 0.629, 0.0488, 0.729], ["Y", 0.505, 0.1863, 0.9872], ["Y", 0.9087, 0.8374, 0.6246], ["Y", 0.8307, 0.6195, 0.8748], ["Y", 0.9411, 0.8125, 0.1328], ["O", 0.8255, 0.9091, 0.2725], ["O", 0.0189, 0.8814, 0.9725], ["O", 0.1322, 0.1135, 0.9982], ["O", 0.6043, 0.4931, 0.3191], ["Y", 0.9799, 0.0056, 0.3815], ["O", 0.0522, 0.4513, 0.557], ["O", 0.0054, 0.4227, 0.2859], ["Y", 0.0762, 0.2284, 0.6311], ["Y", 0.9897, 0.0523, 0.8894], ["O", 0.2883, 0.7999, 0.5618]]}, "structure_after_r2scan": {"lattice_angstrom": [[11.922, -0.046, -0.195], [-0.046, 11.493, 0.193], [-0.195, 0.193, 11.316]], "sites_fractional": [["Y", 0.2079, 0.0084, 0.141], ["O", 0.9005, 0.6376, 0.2881], ["O", 0.551, 0.9983, 0.3921], ["Y", 0.7134, 0.9341, 0.8543], ["Zr", 0.9956, 0.5464, 0.4118], ["O", 0.8387, 0.4575, 0.4478], ["O", 0.2624, 0.8406, 0.0898], ["Zr", 0.0719, 0.4088, 0.8852], ["O", 0.4531, 0.3001, 0.1289], ["O", 0.1332, 0.5671, 0.8417], ["O", 0.3231, 0.0307, 0.5698], ["Zr", 0.3332, 0.3808, 0.7227], ["O", 0.4191, 0.5265, 0.4458], ["O", 0.3338, 0.71, 0.9167], ["Y", 0.852, 0.2981, 0.3278], ["Y", 0.4856, 0.1481, 0.6251], ["Zr", 0.188, 0.9207, 0.6532], ["O", 0.7771, 0.8895, 0.0364], ["Y", 0.3922, 0.8829, 0.9588], ["Y", 0.2051, 0.7167, 0.2394], ["O", 0.326, 0.0412, 0.2961], ["Y", 0.1532, 0.7454, 0.932], ["Y", 0.5071, 0.1471, 0.2729], ["O", 0.3597, 0.0658, 0.0145], ["O", 0.1109, 0.0744, 0.7293], ["O", 0.6512, 0.2716, 0.3001], ["O", 0.4289, 0.4355, 0.862], ["Y", 0.249, 0.4455, 0.4389], ["O", 0.8148, 0.9908, 0.5115], ["O", 0.7486, 0.3053, 0.7502], ["O", 0.5311, 0.7694, 0.5359], ["O", 0.0734, 0.6674, 0.1029], ["Y", 0.2615, 0.1674, 0.4223], ["Y", 0.4726, 0.6216, 0.273], ["O", 0.1554, 0.6, 0.3883], ["Zr", 0.388, 0.6606, 0.5591], ["O", 0.48, 0.3519, 0.637], ["O", 0.6755, 0.5184, 0.5932], ["Y", 0.6275, 0.4014, 0.1457], ["Y", 0.2839, 0.3925, 0.135], ["O", 0.5973, 0.0895, 0.1079], ["Y", 0.692, 0.8865, 0.402], ["Y", 0.7428, 0.6097, 0.3885], ["Y", 0.4796, 0.6159, 0.9058], ["Zr", 0.6472, 0.6787, 0.6549], ["O", 0.0816, 0.9004, 0.2459], ["Y", 0.6701, 0.7422, 0.0928], ["O", 0.4438, 0.2275, 0.4343], ["O", 0.3619, 0.7487, 0.354], ["Y", 0.2479, 0.1219, 0.8589], ["Y", 0.3966, 0.9109, 0.4372], ["Y", 0.8174, 0.2972, 0.9351], ["Y", 0.5681, 0.3678, 0.4588], ["O", 0.9158, 0.4622, 0.9452], ["O", 0.8918, 0.1351, 0.2614], ["O", 0.8271, 0.6547, 0.0613], ["O", 0.6363, 0.3285, 0.9579], ["O", 0.81, 0.3744, 0.1438], ["O", 0.6297, 0.7432, 0.28], ["O", 0.9867, 0.6785, 0.5364], ["O", 0.2679, 0.537, 0.6327], ["O", 0.9356, 0.562, 0.7301], ["O", 0.6481, 0.2113, 0.5481], ["O", 0.0884, 0.7796, 0.7337], ["O", 0.1149, 0.3999, 0.0532], ["O", 0.8884, 0.2348, 0.5587], ["O", 0.3122, 0.5623, 0.1951], ["Y", 0.9573, 0.506, 0.1318], ["O", 0.0524, 0.9212, 0.5429], ["O", 0.9729, 0.2903, 0.796], ["Zr", 0.0914, 0.6099, 0.6646], ["Zr", 0.7715, 0.1214, 0.6252], ["O", 0.8578, 0.9986, 0.7463], ["O", 0.7645, 0.7771, 0.7572], ["O", 0.2508, 0.2953, 0.5743], ["O", 0.487, 0.6227, 0.7039], ["O", 0.5647, 0.811, 0.9363], ["O", 0.265, 0.9289, 0.8229], ["O", 0.8365, 0.1136, 0.9689], ["O", 0.2524, 0.3212, 0.3015], ["O", 0.202, 0.3138, 0.8134], ["O", 0.0852, 0.1483, 0.4492], ["Y", 0.8598, 0.4109, 0.6376], ["Y", 0.7747, 0.0517, 0.1396], ["O", 0.7562, 0.7444, 0.5234], ["O", 0.5534, 0.5858, 0.0892], ["O", 0.67, 0.5787, 0.8306], ["O", 0.4092, 0.1992, 0.7956], ["Y", 0.6018, 0.4106, 0.7715], ["O", 0.6263, 0.0535, 0.7282], ["Y", 0.4985, 0.1978, 0.9789], ["Y", 0.9059, 0.8376, 0.623], ["Y", 0.8404, 0.6288, 0.8741], ["Y", 0.9395, 0.8049, 0.1388], ["O", 0.8285, 0.9045, 0.2727], ["O", 0.0115, 0.8696, 0.9674], ["O", 0.1254, 0.1095, 0.9975], ["O", 0.6111, 0.4996, 0.317], ["Y", 0.9777, 0.0052, 0.3774], ["O", 0.0539, 0.4462, 0.5702], ["O", 0.0049, 0.4139, 0.2994], ["Y", 0.0717, 0.2353, 0.6192], ["Y", 0.9869, 0.0418, 0.8868], ["O", 0.2849, 0.7949, 0.5774]]}, "run_times": ["r²SCAN and HSE06 on the channel's crystal in our DFT code (8 atoms): 8 s on 16 vCPUs (Intel Xeon).", "melt, quench and vibrations of the glass with PET-MAD, 6 runs (104 atoms): 812 to 2,100 s each on 4 vCPUs (AMD EPYC, Intel Xeon).", "r²SCAN relaxation of the glass in our DFT code, 6 runs (104 atoms): 89 to 534 s each on 16 vCPUs (AMD EPYC).", "levels of the glass in our DFT code, once with HSE06 and twice with dielectric-dependent PBE0, 6 runs (104 atoms): 220 to 393 s each on 16 vCPUs (AMD EPYC).", "melt and quench of the insulator on the channel with PET-MAD, 10 runs (271 atoms): 787 to 5,941 s each on 16 vCPUs (AMD EPYC, Intel Xeon).", "r²SCAN relaxation of the stack in our DFT code, 10 runs (367 atoms): 215 to 687 s each on 16 vCPUs (AMD EPYC, Intel Xeon)."]}